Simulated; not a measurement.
{"formula": "V2NiPd8", "space_group": "C2/m", "property": "orbital make-up of the electronic states", "method": {"name": "r²SCAN, with Löwdin's projections of the states", "program": "our DFT code", "known_error": "In our tests on 61 crystals, our DFT code and VASP agreed within 0.05 eV on a centre and 1 point on a share nine times in ten, but another choice of orbitals often changes a share by 10 to 60% of itself, and typically moves a centre by 0.1 eV, or by 0.3 for an early metal's d and 0.7 for a metal's p."}, "notes": ["Our DFT code projects the states on free atoms' orbitals, made orthogonal by Löwdin's method, and our own script averages over energy, so counts and shares are approximate.", "A shell's centre is the mean energy of the middle 80% of its filled states, over all its element's atoms, and its marks are the means around their 10% and 90% points. Its count includes its share of the bonds, so a formally empty shell has one too.", "Energies are from the Fermi level, and states are counted down to −12 eV, or −17 for V 3d. A shell may have gaps between its marks, so its centre is a mean and needn't be a level. Weight in a distant band can pull a mark far out, and the centre too.", "Densities of states are of both spins, and are converged to about 5%, except beside narrow peaks and in dips. Those at the Fermi level are averaged over about 0.1 eV, so beside a steep edge they take in its tail.", "The rest of the states lies in shells that aren't named, such as most elements' outer s, or in no orbital, as between the atoms. Most metals' empty p shells aren't projected on, so their neighbours' counts and shares take in part of that weight.", "The remaining notes are on the crystal's structure and ground state.", "r²SCAN can give a metal moments that are too large, or that the real one lacks, and can choose the wrong order."], "structure": {"cell": {"a": 13.768, "b": 3.91, "c": 6.102, "beta": 105.75}, "sites": [["V", "4i", 0.2759, 0, 0.3551], ["Ni", "2a", 0, 0, 0], ["Pd", "4i", 0.0971, 0, 0.4566], ["Pd", "4i", 0.1791, 0, 0.9165], ["Pd", "4i", 0.3567, 0, 0.8033], ["Pd", "4i", 0.4554, 0, 0.2663]], "relaxed_in": "r²SCAN", "starting_structure": "a calculated one from the Alexandria database"}, "values": {"filled_shells": {"V 3d": {"electrons_per_atom": 3.7, "centre_eV": -2.13, "lower_mark_eV": -4.8, "upper_mark_eV": -0.3}, "Ni 3d": {"electrons_per_atom": 8.7, "centre_eV": -1.94, "lower_mark_eV": -3.9, "upper_mark_eV": -0.6}, "Pd 4d": {"electrons_per_atom": 9.3, "centre_eV": -3.12, "lower_mark_eV": -5.0, "upper_mark_eV": -1.0}}, "states_at_the_fermi_level_per_eV_per_atom": 0.67, "mean_states_per_eV_per_atom_in_ranges_from_the_fermi_level": {"−1.5 to 0 eV": 1.23, "−0.3 to 0 eV": 0.81, "0 to 0.3 eV": 0.85, "0 to 1.5 eV": 0.79}, "shares_at_the_fermi_level_percent": {"Pd 4d": 39, "V 3d": 34, "Ni 3d": 11, "the rest": 17}, "states_at_the_fermi_level_per_eV_per_atom_of_its_element": {"V 3d": 1.24, "Ni 3d": 0.82, "Pd 4d": 0.36}}, "ground_state": {"method": "r²SCAN", "program": "our DFT code", "energy_above_hull_meV_per_atom": 53, "magnetic_order": "ferrimagnetic"}, "notes_on_the_results": {"notes": ["Within 1.5 eV of the Fermi level the density of states, per eV and atom and averaged over about 0.1 eV, is highest (1.66) at the lower end of that range. Within 1.5 eV of the Fermi level it is lowest (0.54) at the upper end of that range."]}, "run_times": {"this_property": ["Our DFT code, r²SCAN single point with density of states (11 atoms, 600 k-points, 3,564-point k-mesh for the density of states, spin-polarised): 6.9 min on 16 vCPUs (Intel Xeon)."]}}